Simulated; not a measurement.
{"formula": "Hf2Pd2InSb", "space_group": "I-42d", "property": "refractive index and optical absorption", "method": {"name": "r²SCAN by independent particles, moved to HSE06's gap, without excitons, local fields, phonons or spin–orbit coupling", "program": "dft", "known_error": "In our tests on 54 crystals with direct gaps over 1.2 eV, it missed the refractive index measured below the gap by 3% on average, while Abbe numbers were about a quarter too high, and absorption near the edge was often only half the measured."}, "notes": ["If p, d or f levels of Sb form a band edge, spin–orbit coupling mixes them, which can brighten a weak or forbidden transition, though not one that parity forbids, and can shrink the spread between polarisations.", "The onsets share the error of HSE06's gap. In our tests on nine compounds of Pd, Pt or Ir without moments, none an oxide, fluoride or chloride, HSE06 missed the measured gap by 0.3 eV on average, either way.", "The remaining notes are on the crystal's structure and ground state.", "In an intermetallic compound, boride, carbide or silicide of a transition metal, the gap in r²SCAN can be too wide as well as too narrow."], "structure": {"cell": {"a": 6.318, "c": 12.691}, "sites": [["Hf", "8c", 0, 0, 0.2449], ["Pd", "8d", 0.2566, 0.25, 0.125], ["In", "4a", 0, 0, 0], ["Sb", "4b", 0, 0, 0.5]], "relaxed_in": "r²SCAN", "starting_structure": "a calculated one from the Open Quantum Materials Database"}, "values": {"refractive_index_at_long_wavelengths": 4.29, "electronic_permittivity": 18.4, "refractive_index_at_589_nm": 4.74, "refractive_index_at_589_nm_by_polarisation": {"across c": 4.59, "along c": 5.03}, "birefringence_at_long_wavelengths": 0.015, "birefringence_at_589_nm": 0.443, "abbe_number": null, "onset_of_direct_absorption_at_1_per_μm_eV": 0.94, "onset_above_band_gap_eV": 0.39, "onset_of_direct_absorption_at_10_per_μm_eV": 1.51, "direct_absorption_at_589_nm_per_μm": 41, "efficiency_of_an_ideal_solar_cell_0.5_μm_thick_by_direct_absorption_percent": 12.8}, "ground_state": {"method": "r²SCAN", "program": "dft", "energy_above_hull_meV_per_atom": 0, "magnetic_order": "none"}, "notes_on_the_results": {"notes": ["Every transition is moved up by 0.09 eV, which makes the least direct gap 0.55 eV, as in HSE06. That is also its band gap.", "The transition across r²SCAN's least direct gap, at Γ, is forbidden or nearly so: its Kane energy 2|p|²/m is under 0.01 eV. The first transition at that point whose mean Kane energy is 1 eV or more lies 0.63 eV higher.", "Direct absorption that is under 1 per μm, but can still matter in a thick piece, begins at the least direct gap of 0.55 eV.", "Some polarisation reaches 1 per μm at 0.91 eV, and at 1.00 eV all of them do, a spread of 0.09 eV. By axis, it is first reached at 1.00 eV across c and 0.91 eV along c.", "Up to 8 eV, the mean ε₂, smoothed, has peaks of 22 at 2.7 eV and 11 at 5.6 eV.", "Light of 589 nm lies above the direct gap, so the index there is the real part of a complex one, which we haven't tested and which can change fast with the wavelength. The mean index doesn't rise from 656 nm to 486, where it is 5.02 and 4.49, so it has no Abbe number.", "Sunlight (AM1.5G) offers 65.0 mA/cm² above the band gap of 0.55 eV, of which a film 500 nm thick on a mirror, with no reflection at its front, absorbs 50.0. With only the radiative loss of a perfect absorber with that gap, a film's efficiency would be 12.8%."]}, "run_times": {"this_property": ["HSE06 single point with band energies (12 atoms, 75 k-points, bands at 5 k-points): 97 s on 16 vCPUs (AMD EPYC).", "r²SCAN single point with independent-particle optics, 2 runs (12 atoms, 147 k-points): 50 s (1 k-point for the optics, 56 empty bands) and 16 min (89 empty bands) on 4 vCPUs (AMD EPYC).", "Together these used 93 vCPU-minutes."]}}